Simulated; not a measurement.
{"formula": "Li4Al3Ge3O12Cl", "space_group": "P-43n", "property": "spin–orbit splittings at the band edges", "method": {"name": "r²SCAN with spin–orbit coupling", "program": "dft", "known_error": "In our tests on 11 semiconductors with no atom heavier than tellurium, r²SCAN's split-off energies were typically 5% under the measured ones (in Carrier and Wei, arXiv:cond-mat/0403409), while its gaps are usually too narrow, and its spin splittings have had only one test against measurement (Sakano et al., arXiv:1205.3005)."}, "notes": ["The bands, and so the gap, were made self-consistent with spin–orbit coupling, with no atom moved.", "The remaining notes are on the crystal's structure and ground state.", "The gap in r²SCAN is typically 20 to 30% too narrow, by our tests."], "structure": {"cell": {"a": 8.591}, "sites": [["Li", "8e", 0.1717, 0.1717, 0.1717], ["Al", "6c", 0.25, 0.5, 0], ["Ge", "6d", 0.25, 0, 0.5], ["O", "24i", 0.1002, 0.3634, 0.6371], ["Cl", "2a", 0, 0, 0]], "relaxed_in": "r²SCAN", "starting_structure": "a calculated one from the Materials Project"}, "values": {"r²SCAN_gap_without_the_coupling_eV": 5.0, "r²SCAN_gap_with_the_coupling_eV": 4.96, "valence_top_at": "Γ", "conduction_bottom_at": "Γ", "valence_spin_splitting_meV": 0, "conduction_spin_splitting_meV": 0, "conduction_spin_splitting_coefficient_α_eV_Å": "under 0.05"}, "ground_state": {"method": "r²SCAN", "program": "dft", "energy_above_hull_meV_per_atom": 12, "magnetic_order": "none"}, "notes_on_the_results": {"notes": ["Without the coupling, the valence edge at Γ is a threefold level. With it, the second pair of levels there lies under 1 meV lower than the first, and the third 76 meV lower. The closest fit to one threefold level has a split-off energy of 76 meV. That doesn't count as a value, since without the coupling another level lies only 78 meV beyond it, and may be among those pairs.", "Without the coupling, the conduction edge isn't a threefold level that lies clear of the other bands, so it gets no split-off energy.", "Spins at the valence edge: the band's two branches lie within 1 meV of each other. At Γ the level is fourfold, or nearly, so no one linear coefficient describes it.", "Spins at the conduction edge: the band's two branches lie within 1 meV of each other. Near Γ they have no splitting that is linear in k, or one with a coefficient under 0.05 eV Å."]}, "run_times": {"this_property": ["r²SCAN+SOC single point with band energies (46 atoms, 3×3×3 k-mesh, with a search for the band edges over many further k-points): 1.9 min on 16 vCPUs (AMD EPYC)."]}}